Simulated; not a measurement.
{"title": "Electromigration: the electrons' wind on dissolved Ru as it jumps into a vacancy of Nb", "method": "Plane-wave PAW DFT, at 570 eV with a Fermi–Dirac smearing of 0.1 eV and no spin–orbit coupling, in a cell of 64 sites at the cold lattice. r²SCAN relaxed this named jump's ends, from shaken starts, and its path, by a nudged elastic band of five images, and searched its start and top for lower electronic states. Other routes through the crystal weren't searched here. On a spline through that band, and with no further relaxation, 11 images (half of them by symmetry) gave self-consistent Hamiltonians on 5×5×5 k-points, which the program projected on s, p and d orbitals on 2×2×2. The highest energy is that of a parabola through the top three. The wind is from our own script, and not from that program. It sets each Hamiltonian into the infinite crystal, solves for the scattered waves at the Fermi level (broadened by 0.06 eV) to all orders, fills them as a current would with one relaxation time for all, and sums their work on the atom and its yielding neighbours. Between images it interpolates the Hamiltonians by a cubic, and takes more points of that wherever the force peaks. PBEsol, RPBE and LAK take the same path, scaled to each one's own volume of the crystal, and start from the same spin state. This is a jump in the bulk, whereas atoms in a thin line mostly move along its boundaries and faces. LAK's energies aren't given.", "our tests": "From cells of 64 sites to ones of 108 or 125, r²SCAN's K changed by 1 to 11% for the own atoms of Al, Cu and Mo, by 9 µΩ·cm (over half of a value near zero) for Rh's, and by 40% for Ni in NiAl. From about 100 sites to twice as many, it changed by 7% for that jump and by 4% for one of Al in CuAl2. Twice as many images changed it by 2% or less for Mn in Cu and Nb in Al3Nb, by 3 and 12 µΩ·cm (17% and nearly all, of values near zero) for Ir in IrAl and Rh in RhSi, and by 6 to 48% for Co in Cu, Rh, Ir, W and Co2Si, whose electronic state seems to switch on the way. A band of 11 images changed it by at most 5% in five crooked jumps, and twice the broadening raised Mo's by 11%. On unrelaxed jumps in PBEsol, a rough second route through the program's own linear response gave the force at the top within about 15% in Cu and Al and 35% in Mo. The single relaxation time is untested, and matters most where electrons and holes nearly cancel.", "lab check": "This method missed its lab check. Against 14 firmly measured effective charges times resistivities, nearly all in noble or simple metals, the main method had the wrong sign in 1 (sodium, whose cold cell distorted), and erred by a factor of 1.7 on average, with a wrong sign counted as tenfold. Against 14 less certain ones it had the wrong sign in 4, and the factor was 3.3. In transition metals its sign was wrong in 3 of 4. Most measurements include the direct force, and laboratories differ severalfold. We found none for Ru, Mo, Rh, Ir, W or a compound.", "host": {"formula": "Nb", "structure": "bcc", "space group": "Im-3m (229)", "a, b and c in r²SCAN, Å": [3.304, 3.304, 3.304]}, "jump": {"sites": "from the Nb site to another", "length, Å": 2.86, "in units of a, b and c": [0.5, 0.5, 0.5]}, "result": {"about": "K is the current's work over the whole jump, divided by the jump's length, the charge e and the current density. It's negative where the atom is pushed along the electrons' flow, towards the anode, and K over the metal's resistivity is the wind's part of this jump's effective charge Z*. The field's direct force isn't in it. An element's measured Z* combines all the jumps that carry it through the crystal, and a solute's also has the flow of vacancies around it.", "the wind's coefficient K, in µΩ·cm, for a current along the jump": {"r²SCAN": 102, "PBEsol": 93, "RPBE": 101, "LAK": 116}, "K with the Fermi level 0.05 eV lower and higher, in r²SCAN": [93, 111], "direction": "As calculated, with the current along the jump, the wind pushes it against the electrons' flow in each method, and their range is 22% of their mean. K's real sign may be the opposite, since this method often had the wrong sign against the few, uncertain measurements in transition metals.", "the size of its mean force at 10 MA/cm², in r²SCAN, eV/µm": 0.1, "the highest energy over the start, with no current, eV": {"r²SCAN": 1.35, "PBEsol": 1.32, "RPBE": 1.19}, "rates": {"about": "The common logarithm of (kT/h) exp(−E/kT), per second, for this jump once the vacancy is there, with the highest energy as E. The prefactor is assumed, so it may be a power of ten or two off. In our tests, larger cells changed such barriers by up to 7%, or by up to about 2.5 powers of ten at 105 °C.", "105 °C": {"r²SCAN": -5.1, "PBEsol": -4.7, "RPBE": -3.0}, "400 °C": {"r²SCAN": 3.0, "PBEsol": 3.3, "RPBE": 4.2}}}, "along the path, in r²SCAN": {"the atom's progress along the jump at each image, Å": [-0.09, 0.14, 0.44, 0.8, 1.14, 1.43, 1.72, 2.05, 2.41, 2.71, 2.95], "energy at each image, eV": [0.0, 0.18, 0.67, 1.21, 1.34, 1.35, 1.34, 1.21, 0.67, 0.18, 0.0], "K in each stretch between images, µΩ·cm": [-73, 12, 126, 172, 195, 195, 174, 125, 12, -71], "its nearest atoms in r²SCAN, Å": {"at the start": ["1 Nb at 2.73", "6 Nb at 2.79", "2 Nb at 3.25", "1 Nb at 3.26", "2 Nb at 3.27"], "at the top": ["1 Nb at 2.72", "5 Nb at 2.73"]}, "the whole defect's resistivity, µΩ·cm per at.%": {"by our script, with Ziman's formula, along the jump": {"at the start": 6.98, "at the middle image": 9.57}, "at the start, as a mean over directions": {"by that formula": 6.72, "by the program's own solver, in r²SCAN": 6.82}}}, "series": ["The electrons' wind on dissolved Ru in conductors for wiring", "The electrons' wind on atoms that jump 2.86 Å into a vacancy of Nb"], "structures, in r²SCAN": {"crystal": {"primitive vectors, Å": [[-1.6522, 1.6522, 1.6522], [1.6522, -1.6522, 1.6522], [1.6522, 1.6522, -1.6522]], "atoms, Å": ["Nb 0 0 0"], "supercell, in primitive vectors": [[4, 0, 0], [0, 4, 0], [0, 0, 4]]}, "the jump's two sites, Å": [[0.0, 0.0, 0.0], [1.6522, 1.6522, 1.6522]], "the atom and its nearest at the start, from its first site": ["Ru -0.048 -0.051 -0.049", "Nb -1.625 -1.624 -1.624", "Nb 1.579 -1.621 1.58", "Nb -1.622 1.578 1.578", "Nb 1.616 -1.632 -1.633", "Nb 1.58 1.579 -1.625", "Nb -1.633 -1.633 1.617", "Nb -1.632 1.615 -1.636", "Nb 3.196 0.106 0.109", "Nb 0.104 3.196 0.105", "Nb 0.105 0.104 3.202", "Nb -0.007 -3.32 -0.01", "Nb -3.319 -0.009 -0.012", "Nb -0.011 -0.011 -3.324", "Nb -3.304 -3.305 -0.007", "Nb -0.009 -3.306 -3.305", "Nb -3.308 -0.01 -3.307"], "the atom and its nearest at the top, from its first site": ["Ru 0.824 0.824 0.823", "Nb 1.603 -1.668 1.603", "Nb 0.048 3.319 0.049", "Nb 3.322 0.052 0.05", "Nb -1.672 1.6 1.602", "Nb 1.601 1.601 -1.677", "Nb 0.051 0.051 3.327", "Nb -1.56 -1.56 1.591", "Nb 1.593 -1.561 -1.56", "Nb 3.211 3.211 0.062", "Nb -1.563 1.591 -1.563", "Nb 0.061 3.212 3.211", "Nb 3.214 0.063 3.214", "Nb -1.576 -1.576 -1.569", "Nb 3.23 3.23 3.223", "Nb 0.014 -3.35 0.011", "Nb 0.01 0.01 -3.35", "Nb -3.353 0.011 0.009", "Nb 1.638 5.002 1.641", "Nb 1.643 1.642 5.002", "Nb 5.004 1.642 1.643"]}, "run_times": ["r²SCAN relaxation of the perfect crystal (1 atoms): 4 s on 8 vCPUs (AMD EPYC).", "r²SCAN relaxations and nudged elastic band in the DFT code (63 atoms): 7,669 s on 16 vCPUs (Intel Xeon).", "r²SCAN single points along a jump, with their models in local orbitals, in the DFT code (63 atoms): 1,512 s on 16 vCPUs (Intel Xeon).", "PBEsol stresses of the perfect crystal, for its volume, in the DFT code (1 atoms): 7 s on 8 vCPUs (AMD EPYC).", "PBEsol single points along a jump, with their models in local orbitals, in the DFT code (63 atoms): 692 s on 16 vCPUs (AMD EPYC).", "RPBE stresses of the perfect crystal, for its volume, in the DFT code (1 atoms): 7 s on 8 vCPUs (AMD EPYC).", "RPBE single points along a jump, with their models in local orbitals, in the DFT code (63 atoms): 1,258 s on 16 vCPUs (Intel Xeon).", "LAK stresses of the perfect crystal, for its volume, in the DFT code (1 atoms): 10 s on 8 vCPUs (AMD EPYC).", "LAK single points along a jump, with their models in local orbitals, in the DFT code (63 atoms): 1,577 s on 16 vCPUs (Intel Xeon).", "r²SCAN residual resistivity in the DFT code (63 atoms): 272 s on 16 vCPUs (Intel Xeon)."]}